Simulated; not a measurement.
{"material": "amorphous SiO₂/largely crystalline HfO₂ with an oxide layer of 75% Ge and 25% Nb", "family": "dipole layers between amorphous silica and largely crystalline hafnia", "design": {"dopant": "Nb", "codopant": "Ge", "share": 75}, "added_cations_1e14_per_cm2": {"Ge": 5.44, "Nb": 1.81}, "method": "Learned potentials made this structure. NEP89 quenched the two films, and PET-MAD relaxed them, and then, with every mass set to 25 u, melted the middle of the stack at 5000 K, held it at 3200 K for 4.5 ps, cooled it to 1400 K in 9 ps and then to 100 K, and relaxed it. r²SCAN at 500 eV (PAW, Γ point, dipole correction) then relaxed it for up to 12 steps, towards 0.12 eV/Å. Atoms tagged 0 stayed where the potentials put them, and those tagged 2 moved as one body. The undoped stacks' and crystalline oxides' values were calculated beforehand in the DFT code, with the same PAW files. A threshold shift is the vacuum step of a blank, which is the same stack with a layer of HfO₂, less this stack's.", "check_against_measurements": "This method missed its check: for six elements, differences between mean shifts were 0.32 V off, where 0.25 was allowed and predicting no change gives 0.44. That supports a large change's direction, and not its size. The other quantities are unchecked. No measured shift was compared for Ge. No measured shift was compared for Nb.", "limits": "There is no silicon channel, gate metal or fixed charge, and the layer was put at the interface by hand. The potentials have no explicit long-range electrostatics. PET-MAD's energies favour large dipoles more than r²SCAN's do, so it probably exaggerates differences between layers. The slab's free faces can set its gap. The melt's height is fixed by an assumed volume for each oxide, which the added thickness mostly repeats.", "note": "This is one small glass. Its step scatters from glass to glass by 0.6 to 1.2 V, depending on the layer, so only the mean of many is a prediction. A state's shares are as the DFT code divides it among the atoms, and another division would give other shares.", "zero_of_the_shifts": "The blank only adds HfO₂ to HfO₂, which should shift nothing, yet its vacuum step lies 0.26 ± 0.05 V from that of the stack with no layer, for an unknown cause. So the zero of these shifts is unsure by about that much, and those from the blank were mostly more negative than the measured ones. This layer's mean shift is negative from the blank and positive from the stack with no layer, so the calculation doesn't show which way it moves a threshold.", "threshold_shift_of_all_cells_V": {"mean": -0.084, "standard_error": 0.078, "cells": 128, "mean_from_the_stack_with_no_layer": 0.18}, "r2SCAN": {"vacuum_step_hafnia_less_silica_eV": -0.619, "slab_gap_eV": 3.225, "highest_filled_state_shares": {"O": 0.95, "Si": 0.0, "Hf": 0.05, "Ge": 0.0, "Nb": 0.0}, "lowest_empty_state_shares": {"O": 0.33, "Si": 0.01, "Hf": 0.02, "Ge": 0.01, "Nb": 0.63}, "threshold_shift_V": -1.235, "largest_force_left_eV_per_angstrom": 0.04, "dopants": {"Ge": {"effective_coordination_number": 4.55, "oxygen_bond_angstrom": 1.8, "share_of_its_oxygens_on_Si": 0.22, "share_of_its_oxygens_on_Hf": 0.78}, "Nb": {"effective_coordination_number": 4.29, "oxygen_bond_angstrom": 1.885, "share_of_its_oxygens_on_Si": 0.25, "share_of_its_oxygens_on_Hf": 0.62}}, "Si_O_Si_bridges": 43, "oxygens_on_one_Si": 10, "O_O_bonds": 0}, "structure_from_the_learned_potentials": {"cell_angstrom": [10.5, 10.5, 29.0], "elements": "O O O O O O O O O O Si O O Si O Si O Si Si Si O O Si O Si Si O O O O O O O O O Si Si Si Si O O O O Si Si Si Si O O O O O O Si O Si Si Si O Si Si O O O Si O O O O O O O Hf O O Hf O O O Hf Hf O Hf O Hf Hf Hf Hf O Hf O O Hf O O O Hf Hf Hf O O O O O O O O O O O O Hf Hf O Hf Hf O O O Hf O O Hf O O O O O Hf O O O O O O Hf O O Hf O O O O Hf Ge O Ge O O O O O O O O Nb Ge O O O O Ge O O Ge O O Ge Nb", "tags": "0000001010011001100101110011100000010111111100110101001010111010101111111112112222111122112121221122222111122212112212111111212121221221221122221111111111111111111111111", "positions_angstrom": [[5.554, 1.892, 6.073], [6.562, 4.452, 5.565], [10.26, 9.547, 7.51], [0.335, 1.472, 8.629], [4.855, 10.169, 7.437], [3.696, 0.195, 5.097], [9.157, 5.225, 11.139], [0.95, 10.071, 5.184], [9.95, 7.801, 12.002], [6.982, 8.707, 7.538], [5.445, 3.518, 6.367], [3.799, 9.044, 13.638], [5.376, 1.794, 13.028], [2.313, 3.588, 6.001], [0.058, 5.784, 7.776], [3.346, 7.33, 9.31], [2.889, 6.44, 13.453], [0.138, 5.9, 6.161], [1.889, 1.726, 8.233], [2.74, 10.06, 12.945], [4.656, 7.613, 8.342], [2.456, 6.199, 8.503], [1.5, 5.594, 13.974], [8.158, 3.766, 9.261], [2.177, 0.62, 5.557], [10.296, 10.442, 8.839], [6.76, 4.295, 12.319], [3.482, 0.094, 11.612], [9.551, 2.455, 11.013], [8.821, 9.131, 5.48], [3.919, 3.954, 5.909], [5.776, 3.847, 7.957], [0.394, 7.495, 5.812], [2.238, 0.575, 7.165], [6.264, 9.827, 5.297], [6.68, 0.78, 12.875], [7.304, 8.705, 5.925], [3.64, 10.266, 10.026], [1.009, 5.617, 9.03], [0.77, 5.39, 12.54], [8.821, 0.338, 9.459], [6.475, 5.628, 10.065], [6.37, 9.667, 12.762], [3.794, 5.902, 12.156], [7.601, 5.665, 6.007], [6.919, 4.729, 8.761], [8.794, 1.009, 10.95], [2.249, 0.58, 14.108], [7.612, 5.646, 7.63], [3.39, 6.558, 10.75], [9.173, 5.46, 5.561], [9.547, 10.451, 11.966], [2.057, 3.175, 7.548], [10.387, 9.056, 5.968], [2.862, 8.865, 9.601], [5.102, 0.3, 5.953], [6.645, 5.805, 11.7], [5.566, 8.991, 8.303], [0.483, 4.165, 9.629], [0.085, 9.256, 11.592], [9.465, 3.863, 10.231], [7.103, 7.134, 5.47], [5.283, 6.462, 12.336], [1.957, 2.213, 5.134], [10.338, 6.29, 11.551], [1.336, 4.87, 5.651], [5.228, 9.77, 9.748], [7.606, 6.979, 12.334], [3.92, 4.266, 12.23], [0.444, 9.549, 10.028], [2.951, 1.152, 9.389], [7.282, 1.2, 11.426], [6.824, 8.272, 16.536], [5.149, 3.804, 17.099], [0.391, 7.495, 17.549], [1.321, 7.228, 22.371], [2.221, 8.218, 15.755], [8.377, 6.954, 20.156], [8.321, 5.862, 23.847], [10.071, 4.563, 23.476], [4.824, 1.979, 22.374], [4.824, 5.859, 23.843], [10.36, 4.892, 20.1], [8.381, 1.758, 20.206], [8.625, 1.203, 15.811], [6.915, 4.606, 16.157], [6.569, 9.811, 23.473], [6.574, 4.566, 23.474], [8.179, 4.41, 20.436], [7.326, 0.211, 18.747], [6.57, 8.339, 22.081], [9.145, 0.936, 17.867], [1.32, 1.977, 22.375], [0.892, 6.755, 20.025], [1.32, 8.668, 23.896], [8.319, 0.61, 23.85], [1.978, 8.76, 17.729], [10.142, 0.796, 19.62], [10.069, 9.813, 23.474], [3.072, 3.088, 22.089], [10.071, 3.089, 22.088], [8.318, 8.668, 23.893], [4.825, 3.419, 23.9], [3.468, 9.467, 19.088], [2.16, 4.333, 14.78], [4.854, 7.016, 20.245], [4.859, 4.491, 19.634], [4.818, 0.61, 23.846], [10.071, 8.338, 22.084], [3.071, 8.34, 22.084], [9.868, 3.426, 18.747], [8.321, 7.227, 22.368], [3.032, 5.581, 19.689], [1.425, 9.257, 12.468], [4.82, 7.227, 22.369], [3.072, 4.563, 23.476], [1.365, 1.626, 20.214], [1.322, 5.858, 23.844], [0.736, 9.582, 19.206], [6.681, 5.831, 19.735], [5.882, 7.661, 14.696], [6.662, 2.227, 18.535], [9.761, 8.103, 19.198], [4.029, 6.097, 15.894], [8.322, 3.42, 23.9], [7.703, 1.025, 14.07], [10.068, 5.81, 21.888], [1.968, 0.135, 16.972], [8.321, 1.976, 22.375], [3.601, 2.031, 18.102], [1.32, 3.417, 23.903], [3.064, 0.561, 21.889], [6.051, 6.932, 18.014], [3.071, 5.812, 21.889], [10.067, 0.561, 21.89], [3.113, 0.84, 19.652], [4.821, 8.667, 23.897], [6.568, 0.561, 21.889], [9.756, 7.656, 15.811], [3.207, 7.158, 18.354], [1.318, 0.608, 23.848], [6.573, 5.811, 21.886], [6.574, 3.09, 22.086], [3.07, 9.814, 23.474], [5.338, 3.542, 13.073], [6.039, 9.29, 18.967], [4.981, 2.919, 18.742], [10.5, 1.677, 15.39], [7.378, 4.664, 18.168], [10.407, 9.538, 15.491], [0.436, 6.382, 14.86], [0.666, 6.65, 10.213], [4.755, 1.821, 20.262], [8.749, 9.739, 19.839], [7.928, 6.312, 15.901], [3.891, 7.908, 15.127], [8.143, 3.238, 19.093], [1.649, 4.264, 20.227], [7.151, 10.338, 16.725], [8.019, 3.07, 15.983], [8.581, 8.235, 17.544], [4.737, 8.111, 18.736], [5.338, 4.129, 14.715], [4.684, 8.698, 16.69], [1.106, 0.357, 15.46], [8.179, 8.598, 14.745], [2.648, 4.692, 17.768], [7.04, 8.217, 13.466], [3.5, 4.41, 16.211]]}, "structure_after_r2SCAN": {"cell_angstrom": [10.5, 10.5, 29.0], "elements": "O O O O O O O O O O Si O O Si O Si O Si Si Si O O Si O Si Si O O O O O O O O O Si Si Si Si O O O O Si Si Si Si O O O O O O Si O Si Si Si O Si Si O O O Si O O O O O O O Hf O O Hf O O O Hf Hf O Hf O Hf Hf Hf Hf O Hf O O Hf O O O Hf Hf Hf O O O O O O O O O O O O Hf Hf O Hf Hf O O O Hf O O Hf O O O O O Hf O O O O O O Hf O O Hf O O O O Hf Ge O Ge O O O O O O O O Nb Ge O O O O Ge O O Ge O O Ge Nb", "tags": "0000001010011001100101110011100000010111111100110101001010111010101111111112112222111122112121221122222111122212112212111111212121221221221122221111111111111111111111111", "positions_angstrom": [[5.554, 1.892, 6.073], [6.562, 4.452, 5.565], [10.26, 9.547, 7.51], [0.335, 1.472, 8.629], [4.855, 10.169, 7.437], [3.696, 0.195, 5.097], [9.161, 5.252, 11.156], [0.95, 10.071, 5.184], [9.981, 7.831, 12.029], [6.982, 8.707, 7.538], [5.445, 3.518, 6.367], [3.83, 9.109, 13.557], [5.376, 1.9, 12.99], [2.313, 3.588, 6.001], [0.058, 5.784, 7.776], [3.334, 7.367, 9.296], [2.895, 6.527, 13.415], [0.138, 5.9, 6.161], [1.889, 1.726, 8.233], [2.76, 10.134, 12.902], [4.656, 7.613, 8.342], [2.444, 6.227, 8.504], [1.525, 5.685, 13.964], [8.165, 3.785, 9.274], [2.177, 0.62, 5.557], [10.296, 10.442, 8.839], [6.789, 4.399, 12.33], [3.49, 0.156, 11.563], [9.578, 2.472, 11.004], [8.821, 9.131, 5.48], [3.919, 3.954, 5.909], [5.776, 3.847, 7.957], [0.394, 7.495, 5.812], [2.238, 0.575, 7.165], [6.264, 9.827, 5.297], [6.685, 0.899, 12.833], [7.304, 8.705, 5.925], [3.661, 10.298, 9.994], [1.003, 5.645, 9.036], [0.779, 5.423, 12.545], [8.819, 0.349, 9.443], [6.467, 5.652, 10.045], [6.379, 9.789, 12.731], [3.802, 5.974, 12.14], [7.601, 5.665, 6.007], [6.919, 4.729, 8.761], [8.792, 1.041, 10.926], [2.298, 0.688, 14.039], [7.612, 5.646, 7.63], [3.375, 6.623, 10.742], [9.173, 5.46, 5.561], [9.515, 10.471, 11.948], [2.057, 3.175, 7.548], [10.387, 9.056, 5.968], [2.86, 8.913, 9.554], [5.102, 0.3, 5.953], [6.653, 5.889, 11.671], [5.566, 8.991, 8.303], [0.489, 4.196, 9.645], [0.082, 9.294, 11.602], [9.472, 3.892, 10.248], [7.103, 7.134, 5.47], [5.29, 6.536, 12.312], [1.957, 2.213, 5.134], [10.345, 6.321, 11.561], [1.336, 4.87, 5.651], [5.245, 9.777, 9.742], [7.591, 7.109, 12.249], [3.939, 4.343, 12.208], [0.436, 9.555, 10.03], [2.982, 1.188, 9.36], [7.278, 1.292, 11.371], [6.875, 8.49, 16.477], [5.21, 4.047, 17.081], [0.44, 7.702, 17.49], [1.368, 7.462, 22.298], [2.278, 8.417, 15.709], [8.426, 7.181, 20.083], [8.368, 6.097, 23.774], [10.118, 4.797, 23.403], [4.87, 2.213, 22.302], [4.87, 6.094, 23.771], [10.39, 5.147, 20.019], [8.423, 1.984, 20.141], [8.666, 1.4, 15.734], [6.966, 4.805, 16.092], [6.616, 10.046, 23.4], [6.621, 4.801, 23.401], [8.218, 4.634, 20.369], [7.367, 0.439, 18.687], [6.616, 8.574, 22.009], [9.173, 1.174, 17.784], [1.367, 2.212, 22.303], [0.934, 7.017, 19.956], [1.367, 8.902, 23.824], [8.366, 0.844, 23.778], [2.017, 8.969, 17.681], [10.189, 1.045, 19.54], [10.116, 10.048, 23.402], [3.119, 3.323, 22.017], [10.118, 3.324, 22.015], [8.365, 8.903, 23.821], [4.871, 3.654, 23.828], [3.512, 9.684, 19.028], [2.174, 4.438, 14.787], [4.911, 7.248, 20.174], [4.913, 4.712, 19.595], [4.864, 0.844, 23.773], [10.118, 8.573, 22.011], [3.118, 8.575, 22.011], [9.933, 3.625, 18.697], [8.367, 7.462, 22.296], [3.082, 5.799, 19.632], [1.43, 9.337, 12.458], [4.867, 7.462, 22.297], [3.119, 4.797, 23.404], [1.416, 1.858, 20.14], [1.369, 6.093, 23.772], [0.772, 9.825, 19.124], [6.734, 6.043, 19.667], [5.927, 7.781, 14.659], [6.705, 2.446, 18.478], [9.798, 8.341, 19.131], [4.026, 6.225, 15.837], [8.369, 3.654, 23.828], [7.723, 1.181, 14.005], [10.115, 6.045, 21.816], [2.009, 0.336, 16.891], [8.368, 2.211, 22.303], [3.648, 2.266, 18.04], [1.367, 3.651, 23.831], [3.11, 0.796, 21.817], [6.111, 7.141, 17.949], [3.118, 6.046, 21.817], [10.114, 0.795, 21.818], [3.15, 1.058, 19.587], [4.868, 8.902, 23.824], [6.615, 0.796, 21.817], [9.799, 7.812, 15.76], [3.256, 7.367, 18.29], [1.365, 0.843, 23.776], [6.62, 6.046, 21.814], [6.621, 3.324, 22.014], [3.116, 10.049, 23.402], [5.355, 3.644, 13.062], [6.075, 9.523, 18.878], [5.033, 3.142, 18.695], [10.542, 1.845, 15.276], [7.452, 4.878, 18.09], [10.439, 9.708, 15.416], [0.5, 6.539, 14.827], [0.641, 6.684, 10.204], [4.794, 2.035, 20.194], [8.794, 9.981, 19.76], [8.025, 6.482, 15.84], [3.93, 8.034, 15.092], [8.201, 3.458, 19.023], [1.668, 4.521, 20.189], [7.201, 10.537, 16.651], [8.052, 3.268, 15.889], [8.626, 8.44, 17.475], [4.788, 8.325, 18.653], [5.355, 4.24, 14.694], [4.736, 8.874, 16.628], [1.138, 0.516, 15.38], [8.221, 8.757, 14.667], [2.679, 4.884, 17.756], [7.068, 8.341, 13.414], [3.521, 4.53, 16.208]]}, "run_times": ["melt and quench of 2 cells with the learned potential PET-MAD, 64 runs (169 atoms): 3,325 to 6,371 s each on 4 vCPUs (AMD EPYC, Intel Xeon).", "r²SCAN relaxation, 128 runs (169 atoms): 109 to 1,990 s each on 16 vCPUs (AMD EPYC, Intel Xeon).", "HSE06 single point, 4 runs (169 atoms): 419 to 728 s each on 16 vCPUs (AMD EPYC, Intel Xeon)."]}